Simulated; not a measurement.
{"formula": "SrCaCu2", "space_group": "R3m", "property": "one free layer's structure and bands, and the energy to peel it off the crystal", "method": {"name": "r²SCAN+rVV10", "program": "dft", "known_error": "In our tests its exfoliation energies lay within the wide scatter of measurements for three crystals and 35% under the one measurement for a fourth, and of gapless layers only graphene has been compared, whose work function it put 0.3 eV too low."}, "notes": ["The layer is polar, so its work functions are for its lower face and then its upper one, by the heights in its structure.", "The layer's values leave out spin–orbit coupling.", "The layer was relaxed with about 14 Å of vacuum between its images, keeping its symmetry, and wasn't tested for distortions or unstable vibrations. Its cell is converged to about 0.3% by its stress, with any steps made between relaxations in fixed cells.", "The space group and the ground state are the bulk crystal's, as are the sizes of the errors in the later notes, though their warnings about the method hold for the layer too."], "caution": "Some of these results are doubtful; see the notes after them.", "values": {"exfoliation_energy_meV_per_Å2": 50.0, "exfoliation_energy_meV_per_atom": 191, "layer_band_gap_eV": 0.0, "layer_states_at_fermi_level_per_eV_per_atom": 0.64, "layer_work_function_eV": [3.11, 3.02], "layer_step_in_vacuum_level_eV": 0.08, "layer_magnetic_order": "none", "layer_thickness_between_outermost_nuclei_Å": 3.76, "layer_strain_when_freed_percent": 0.4, "layer_spacing_in_the_crystal_Å": 7.41, "shortest_contact_between_layers_Å": 4.3}, "structure": {"free_layer": {"layer_group_in_its_standard_setting": "p6mm", "cell": {"a": 4.219, "b": 4.219, "gamma": 120.0}, "columns": ["element", "x", "y", "height_Å"], "atoms": [["Sr", 0.0, 0.0, -1.879], ["Ca", 0.0, 0.0, 1.879], ["Cu", 0.3333, 0.6667, 0.141], ["Cu", 0.6667, 0.3333, 0.141]], "relaxed_in": "r²SCAN+rVV10"}, "bulk_crystal": {"cell": {"a": 4.2, "c": 22.222}, "sites": [["Sr", "3a", 0, 0, 0], ["Ca", "3a", 0, 0, 0.1733], ["Cu", "3a", 0, 0, 0.4256], ["Cu", "3a", 0, 0, 0.7595]], "relaxed_in": "r²SCAN+rVV10", "starting_structure": "a guess, made by putting other elements into another crystal's structure, and relaxing or resizing it with learned potentials"}}, "ground_state": {"method": "r²SCAN+rVV10", "program": "dft", "energy_above_hull_meV_per_atom": 13, "magnetic_order": "none"}, "notes_on_the_results": {"notes": ["Those differ slightly, which adds to the error of any difference between the runs, and can by itself fail a check.", "The shortest contact between the crystal's layers is Sr–Ca, which may be partly a chemical bond, unlike those in the van der Waals crystals of our tests.", "The remaining notes are on the crystal's structure and ground state.", "Learned potentials relaxed some other structures of this formula and put them higher, and DFT didn't calculate them, so one may still be lower."]}, "run_times": {"this_property": ["r²SCAN+rVV10 single point (4 atoms, 1,521 k-points): 43 s on 4 vCPUs (AMD EPYC).", "r²SCAN+rVV10 single point (4 atoms, 1,521 k-points): 24 s on 16 vCPUs (AMD EPYC).", "r²SCAN+rVV10 single point, 4 runs (4 atoms, 169 k-points, cell with vacuum): from 19 s to 85 s (spin-polarised) on 4 vCPUs (AMD EPYC), summing to 3.4 min.", "r²SCAN+rVV10 relaxation in a fixed cell, 3 runs (4 atoms, 169 k-points, cell with vacuum): from 41 s (3 steps) to 59 s (4 steps) on 4 vCPUs (AMD EPYC), summing to 2.5 min.", "r²SCAN+rVV10 single point with band energies (4 atoms, 169 k-points, bands at 96 k-points, cell with vacuum): 26 s on 4 vCPUs (AMD EPYC).", "Together these used 35 vCPU-minutes."]}}